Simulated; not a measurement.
{"formula": "TmNi2Si2", "space_group": "I4/mmm", "property": "plasma frequency and Fermi velocity", "method": {"name": "r²SCAN", "program": "Our DFT code and BoltzTraP2 26.3.1", "known_error": "In our tests on 28 metals, its plasma frequencies missed the measured ones by 13% in the median and were mostly too high, most of all in the magnets Fe and FeSn, at 1.7 and 2.6 times the measured."}, "notes": ["BoltzTraP2 interpolated the bands from 264 irreducible k-points. The sums over the Fermi surface are at 300 K, without spin–orbit coupling. The plasma frequency is Drude's, unscreened. All electrons are taken to have one mean free path λ, which isn't calculated. Correlations that make electrons heavier are left out.", "The remaining notes are on the crystal's structure and ground state.", "Tm is calculated as trivalent, with its 4f electrons held in the core, so their moment and levels are left out. Its PAW file is pslibrary's, regenerated with an added f projector that was set by agreement with VASP."], "structure": {"cell": {"a": 3.908, "c": 9.439}, "sites": [["Tm", "2a", 0, 0, 0], ["Ni", "4d", 0, 0.5, 0.25], ["Si", "4e", 0, 0, 0.3736]], "relaxed_in": "r²SCAN", "starting_structure": "a calculated one from the Materials Project"}, "values": {"plasma_frequency_eV": 5.11, "rms_fermi_velocity_1e5_m_per_s": 4.77, "resistivity_times_mean_free_path_1e-16_ohm_m2": 9.99, "lowest_plasma_frequency_eV": 4.62, "highest_plasma_frequency_eV": 5.98, "resistivity_times_mean_free_path_along_best_axis_1e-16_ohm_m2": 7.82, "resistivity_times_mean_free_path_along_worst_axis_1e-16_ohm_m2": 11.6}, "ground_state": {"method": "r²SCAN", "program": "our DFT code", "energy_above_hull_meV_per_atom": 0, "magnetic_order_without_4f_moments": "none"}, "notes_on_the_results": {"notes": ["The plasma frequency is 4.62 eV in the ab plane and 5.98 along c, with a root mean square of 5.11.", "The resistivity times λ is 11.6 × 10⁻¹⁶ Ω m² in the ab plane and 7.82 along c, with a harmonic mean of 9.99."]}, "run_times": {"this_property": ["Our DFT code, r²SCAN single point with band energies, 3 runs (5 atoms, 600 k-points): from 10 s (bands at 100 k-points) to 15 s (bands at 264 k-points) on 4 vCPUs (AMD EPYC), summing to 39 s.", "BoltzTraP2, band interpolation and Boltzmann transport, 2 runs (5 atoms, 4 bands): 8 s (100 irreducible k-points) and 9 s (264 irreducible k-points) on 4 vCPUs (AMD EPYC).", "Together these used 3.7 vCPU-minutes."]}}